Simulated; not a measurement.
{"formula": "C12H16Br2CuN2O3", "space_group": "P-1", "property": "band gap", "method": {"name": "HSE06, without phonons or spin–orbit coupling", "program": "dft", "known_error": "In our tests on nine magnetic oxides of copper, HSE06's gap was always wider than the measured one, by 1.4 eV on average."}, "notes": ["Whether the gap is direct is judged in the zone of the magnetic cell, which is twice as large as the crystal's primitive cell and folds its bands.", "Excitations within a partly filled d shell can absorb light far below this gap.", "The remaining notes are on the crystal's structure and ground state.", "r²SCAN binds monovalent Cu in oxides too weakly against divalent Cu and the metal, by about 0.1 eV for each Cu atom in our test against measurement. So it makes Cu₂O unstable against CuO and Cu, though the real one is stable. r²SCAN binds monovalent Cu in halides too weakly against divalent Cu and the metal, by 0.3 to 0.5 eV for each Cu atom in our tests against measurement. So it makes the real CuCl, CuBr and CuI unstable, and halides with less Cu too stable.", "r²SCAN+rVV10 can choose the wrong magnetic order, or give one to a crystal that really has none."], "values": {"band_gap_eV": 3.5, "gap_type": "direct", "least_direct_gap_eV": 3.5, "sizes_of_the_largest_moments_within_atomic_spheres_μB": {"Cu": 0.71}}, "structure": {"cell": {"a": 7.877, "b": 9.68, "c": 11.141, "alpha": 74.25, "beta": 71.51, "gamma": 76.37}, "sites": [["N", "2i", 0.0121, 0.4883, 0.257], ["N", "2i", 0.2024, 0.1932, 0.0453], ["H", "2i", 0.0465, 0.8426, 0.6284], ["H", "2i", 0.0989, 0.9303, 0.295], ["H", "2i", 0.0921, 0.958, 0.7536], ["H", "2i", 0.0988, 0.2402, 0.5215], ["H", "2i", 0.1831, 0.8403, 0.088], ["H", "2i", 0.2211, 0.6819, 0.3582], ["H", "2i", 0.2596, 0.5244, 0.6874], ["H", "2i", 0.3315, 0.3278, 0.8816], ["H", "2i", 0.3449, 0.3464, 0.5433], ["H", "2i", 0.3691, 0.2789, 0.2267], ["H", "2i", 0.37, 0.8839, 0.859], ["H", "2i", 0.3789, 0.574, 0.1067], ["H", "2i", 0.3563, 0.0791, 0.386], ["H", "2i", 0.4298, 0.472, 0.2527], ["H", "2i", 0.4516, 0.1325, 0.7527], ["H", "2i", 0.5012, 0.1628, 0.3907], ["Cu", "2i", 0.0929, 0.3501, 0.1412], ["C", "2i", 0.0502, 0.0379, 0.2426], ["C", "2i", 0.0672, 0.3163, 0.5843], ["C", "2i", 0.1103, 0.6414, 0.3479], ["C", "2i", 0.1459, 0.543, 0.2693], ["C", "2i", 0.1618, 0.0599, 0.1044], ["C", "2i", 0.1593, 0.4734, 0.6754], ["C", "2i", 0.2045, 0.3757, 0.5954], ["C", "2i", 0.2201, 0.9466, 0.0389], ["C", "2i", 0.3045, 0.2174, 0.9222], ["C", "2i", 0.3241, 0.9712, 0.9113], ["C", "2i", 0.3348, 0.4915, 0.1941], ["C", "2i", 0.3688, 0.1091, 0.8519], ["O", "2i", 0.0645, 0.1471, 0.2997], ["O", "2i", 0.3424, 0.3619, 0.1542], ["O", "2i", 0.4028, 0.1711, 0.3519], ["Br", "2i", 0.1911, 0.6207, 0.912], ["Br", "2i", 0.3117, 0.8374, 0.4898]], "relaxed_in": "r²SCAN+rVV10", "starting_structure": "a measured one from the Crystallography Open Database"}, "ground_state": {"method": "r²SCAN+rVV10", "program": "dft", "energy_above_hull_meV_per_atom": 206, "band_gap_eV": 1.53, "magnetic_order": "antiferromagnetic"}, "run_times": {"this_property": ["HSE06 single point with band energies (144 atoms, 4 k-points, bands at 1 k-point, spin-polarised): 4.2 min on 32 vCPUs (Intel Xeon)."]}}